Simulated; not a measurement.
{"material": "amorphous Si₀.₉Zr₀.₁O₁.₂₂N₀.₅₂ on 4H-SiC", "family": "amorphous insulators on GaN and silicon carbide", "design": {"channel": "4H-SiC", "host": "Si", "guest": "Zr", "share": 0.1, "nitrogen": 0.3}, "what": "one periodic stack of amorphous Si₀.₉Zr₀.₁O₁.₂₂N₀.₅₂ and 4H-SiC(0001), with two interfaces", "formula": "Zr4C120H24N24O56Si156", "method": "Quenched from the melt with the learned potential PET-MAD, and partly relaxed in r²SCAN with the channel's inner planes held. The barriers use this stack's line-up, HSE06 edges for the channel, and dielectric-dependent PBE0 edges for the vibrating glass. The channel is two mirrored halves, whose backs are capped with hydrogen and face each other across a gap.", "check_against_measurements": {"summary": "Barriers for holes were compared with 18 photoemission values from three groups, mostly of simple oxides on GaN. A change of insulator within one group's values was 0.63 eV off, against 1.03 eV for predicting no change, but among the metal oxides alone it was hardly better than predicting no change. Barriers for electrons failed the same check (1.6 eV off, no better than no change), and oxynitrides, the interface's own dipole and the other properties are unchecked.", "properties": {"barrier for holes": {"bar": "missed, with an error in a change of 0.63 eV, where 0.5 was allowed and predicting no change gives 1.03", "least_change_taken_as_resolved": "0.65 eV"}}, "failed": {"barrier for electrons": "an error in a change of 1.63 eV, against a bar of 0.50 and 1.60 for predicting no change"}}, "known_limit": "Against 12 measured cases on GaN and SiC, ten of this method's conduction edges were within about 0.8 eV, as often high as low. MgO's was about 3 eV too low, and that of an oxide of Al and Ti 1.5 eV too high. So a change in the barrier for electrons between insulators was no better than predicting none.", "caveats": ["By our own rule, a cell is partly crystallised if its cations' strongest Bragg peak is over half a perfect crystal's. Glassy ones have 0.15 to 0.4 of it, and some lie between.", "The hybrid's gaps of these glasses can miss those of real films by about 2 eV either way. Silica's is 9.9 eV against a measured 8.9 (Afanas'ev and Stesmans, 2000), and MgO's barriers on GaN are 2.3 eV for holes and 0.1 for electrons, against a measured 1.2 and 2.8 (Supardan and colleagues, 2019)."], "against_photoemission": "This very pair wasn't compared. In the check's SiO₂ on 4H-SiC, the insulator's conduction edge over the channel's valence edge is 0.13 eV above one group's measured value, and the barrier for holes is 0.88 eV above one group's measured value. Nitrogen moves the valence edge, and this design may miss by another amount.", "quench_ps": 13.8, "partly_crystallised": false, "strongest_bragg_peak_of_the_cations": 0.187, "barriers_ev": {"electrons": 2.261, "holes": 1.295}, "r2scan_gap_at_one_k_point_ev": 2.205, "largest_force_left_ev_angstrom": 0.072, "structure_from_learned_potential": {"lattice_angstrom": [[9.228, 5.328, 0.0], [-9.228, 5.328, 0.0], [0.0, 0.0, 45.89]], "sites_fractional": [["Si", 0.9952, 0.5001, 0.5957], ["Si", 0.1678, 0.8314, 0.5975], ["Si", 0.0026, 0.9994, 0.5965], ["Si", 0.1708, 0.3539, 0.599], ["Si", 0.3423, 0.6776, 0.5984], ["Si", 0.3349, 0.1636, 0.5948], ["Si", 0.4879, 0.4881, 0.5975], ["Si", 0.6697, 0.8369, 0.6002], ["Si", 0.5074, 0.0103, 0.599], ["Si", 0.6669, 0.3372, 0.5945], ["Si", 0.8354, 0.6666, 0.5969], ["Si", 0.838, 0.1713, 0.5963], ["C", 0.1673, 0.6654, 0.5843], ["C", 0.3347, 0.997, 0.5834], ["C", 0.1684, 0.1756, 0.5856], ["C", 0.3362, 0.5092, 0.5833], ["C", 0.507, 0.8425, 0.5848], ["C", 0.4987, 0.332, 0.5817], ["C", 0.663, 0.664, 0.5866], ["C", 0.8349, 0.0011, 0.5844], ["C", 0.6708, 0.1709, 0.5833], ["C", 0.8343, 0.503, 0.5816], ["C", 0.0022, 0.8331, 0.5831], ["C", 0.0014, 0.3376, 0.5828], ["Si", 0.1667, 0.6661, 0.5425], ["Si", 0.3337, 0.9989, 0.5423], ["Si", 0.1667, 0.1691, 0.543], ["Si", 0.3336, 0.5017, 0.5423], ["Si", 0.5016, 0.8352, 0.5431], ["Si", 0.4998, 0.3335, 0.5414], ["Si", 0.6654, 0.6662, 0.5434], ["Si", 0.8329, 0.9997, 0.5426], ["Si", 0.667, 0.1667, 0.5421], ["Si", 0.8339, 0.5007, 0.5413], ["Si", 0.0006, 0.8329, 0.5421], ["Si", 0.0006, 0.3343, 0.5419], ["C", 0.1667, 0.5, 0.5287], ["C", 0.3333, 0.8333, 0.5287], ["C", 0.1667, 1.0, 0.5287], ["C", 0.3333, 0.3333, 0.5287], ["C", 0.5, 0.6667, 0.5287], ["C", 0.5, 0.1667, 0.5287], ["C", 0.6667, 0.5, 0.5287], ["C", 0.8333, 0.8333, 0.5287], ["C", 0.6667, 1.0, 0.5287], ["C", 0.8333, 0.3333, 0.5287], ["C", 0.0, 0.6667, 0.5287], ["C", 0.0, 0.1667, 0.5287], ["Si", 0.1667, 0.5, 0.4874], ["Si", 0.3333, 0.8333, 0.4874], ["Si", 0.1667, 1.0, 0.4874], ["Si", 0.3333, 0.3333, 0.4874], ["Si", 0.5, 0.6667, 0.4874], ["Si", 0.5, 0.1667, 0.4874], ["Si", 0.6667, 0.5, 0.4874], ["Si", 0.8333, 0.8333, 0.4874], ["Si", 0.6667, 1.0, 0.4874], ["Si", 0.8333, 0.3333, 0.4874], ["Si", 0.0, 0.6667, 0.4874], ["Si", 0.0, 0.1667, 0.4874], ["C", 0.1667, 0.6667, 0.4737], ["C", 0.3333, 0.0, 0.4737], ["C", 0.1667, 0.1667, 0.4737], ["C", 0.3333, 0.5, 0.4737], ["C", 0.5, 0.8333, 0.4737], ["C", 0.5, 0.3333, 0.4737], ["C", 0.6667, 0.6667, 0.4737], ["C", 0.8333, 0.0, 0.4737], ["C", 0.6667, 0.1667, 0.4737], ["C", 0.8333, 0.5, 0.4737], ["C", 0.0, 0.8333, 0.4737], ["C", 0.0, 0.3333, 0.4737], ["Si", 0.1667, 0.6667, 0.4326], ["Si", 0.3333, 0.0, 0.4326], ["Si", 0.1667, 0.1667, 0.4326], ["Si", 0.3333, 0.5, 0.4326], ["Si", 0.5, 0.8333, 0.4326], ["Si", 0.5, 0.3333, 0.4326], ["Si", 0.6667, 0.6667, 0.4326], ["Si", 0.8333, 0.0, 0.4326], ["Si", 0.6667, 0.1667, 0.4326], ["Si", 0.8333, 0.5, 0.4326], ["Si", 0.0, 0.8333, 0.4326], ["Si", 0.0, 0.3333, 0.4326], ["C", 1.0, 0.5, 0.419], ["C", 0.1667, 0.8333, 0.419], ["C", 0.0, 0.0, 0.419], ["C", 0.1667, 0.3333, 0.419], ["C", 0.3333, 0.6667, 0.419], ["C", 0.3333, 0.1667, 0.419], ["C", 0.5, 0.5, 0.419], ["C", 0.6667, 0.8333, 0.419], ["C", 0.5, 1.0, 0.419], ["C", 0.6667, 0.3333, 0.419], ["C", 0.8333, 0.6667, 0.419], ["C", 0.8333, 0.1667, 0.419], ["Si", 1.0, 0.5, 0.3777], ["Si", 0.1667, 0.8333, 0.3777], ["Si", 0.0, 0.0, 0.3777], ["Si", 0.1667, 0.3333, 0.3777], ["Si", 0.3333, 0.6667, 0.3777], ["Si", 0.3333, 0.1667, 0.3777], ["Si", 0.5, 0.5, 0.3777], ["Si", 0.6667, 0.8333, 0.3777], ["Si", 0.5, 1.0, 0.3777], ["Si", 0.6667, 0.3333, 0.3777], ["Si", 0.8333, 0.6667, 0.3777], ["Si", 0.8333, 0.1667, 0.3777], ["C", 0.1667, 0.6667, 0.364], ["C", 0.3333, 0.0, 0.364], ["C", 0.1667, 0.1667, 0.364], ["C", 0.3333, 0.5, 0.364], ["C", 0.5, 0.8333, 0.364], ["C", 0.5, 0.3333, 0.364], ["C", 0.6667, 0.6667, 0.364], ["C", 0.8333, 0.0, 0.364], ["C", 0.6667, 0.1667, 0.364], ["C", 0.8333, 0.5, 0.364], ["C", 0.0, 0.8333, 0.364], ["C", 0.0, 0.3333, 0.364], ["H", 0.1667, 0.6667, 0.3406], ["H", 0.3333, 0.0, 0.3406], ["H", 0.1667, 0.1667, 0.3406], ["H", 0.3333, 0.5, 0.3406], ["H", 0.5, 0.8333, 0.3406], ["H", 0.5, 0.3333, 0.3406], ["H", 0.6667, 0.6667, 0.3406], ["H", 0.8333, 0.0, 0.3406], ["H", 0.6667, 0.1667, 0.3406], ["H", 0.8333, 0.5, 0.3406], ["H", 0.0, 0.8333, 0.3406], ["H", 0.0, 0.3333, 0.3406], ["Si", 0.0061, 0.5044, 0.0015], ["Si", 0.1635, 0.8322, 0.001], ["Si", 0.997, 0.0026, 0.999], ["Si", 0.1657, 0.3355, 0.0016], ["Si", 0.3373, 0.6749, 1.0], ["Si", 0.335, 0.1678, 0.0027], ["Si", 0.4948, 0.4958, 0.9979], ["Si", 0.6663, 0.837, 0.998], ["Si", 0.5007, 0.0067, 0.0006], ["Si", 0.6699, 0.3412, 0.0009], ["Si", 0.8301, 0.6685, 0.997], ["Si", 0.8372, 0.1706, 0.9993], ["C", 0.1707, 0.6706, 0.0152], ["C", 0.3326, 0.9993, 0.014], ["C", 0.1653, 0.1661, 0.0143], ["C", 0.3355, 0.5053, 0.0128], ["C", 0.5031, 0.8402, 0.0132], ["C", 0.5015, 0.3375, 0.0147], ["C", 0.6631, 0.6659, 0.0111], ["C", 0.8319, 0.0013, 0.0133], ["C", 0.6682, 0.1711, 0.0126], ["C", 0.8379, 0.5072, 0.013], ["C", 0.9965, 0.8344, 0.0121], ["C", 1.0, 0.3357, 0.0145], ["Si", 0.1676, 0.6671, 0.0555], ["Si", 0.3333, 0.9995, 0.0553], ["Si", 0.1657, 0.166, 0.0551], ["Si", 0.3344, 0.5013, 0.0545], ["Si", 0.5008, 0.8347, 0.0547], ["Si", 0.5005, 0.335, 0.0553], ["Si", 0.6658, 0.6662, 0.0538], ["Si", 0.8331, 0.0001, 0.0545], ["Si", 0.667, 0.1671, 0.0547], ["Si", 0.8343, 0.5021, 0.0546], ["Si", 0.9986, 0.8332, 0.0543], ["Si", 0.9999, 0.3335, 0.0552], ["C", 0.1667, 0.5, 0.0685], ["C", 0.3333, 0.8333, 0.0685], ["C", 0.1667, 1.0, 0.0685], ["C", 0.3333, 0.3333, 0.0685], ["C", 0.5, 0.6667, 0.0685], ["C", 0.5, 0.1667, 0.0685], ["C", 0.6667, 0.5, 0.0685], ["C", 0.8333, 0.8333, 0.0685], ["C", 0.6667, 1.0, 0.0685], ["C", 0.8333, 0.3333, 0.0685], ["C", 0.0, 0.6667, 0.0685], ["C", 0.0, 0.1667, 0.0685], ["Si", 0.1667, 0.5, 0.1097], ["Si", 0.3333, 0.8333, 0.1097], ["Si", 0.1667, 1.0, 0.1097], ["Si", 0.3333, 0.3333, 0.1097], ["Si", 0.5, 0.6667, 0.1097], ["Si", 0.5, 0.1667, 0.1097], ["Si", 0.6667, 0.5, 0.1097], ["Si", 0.8333, 0.8333, 0.1097], ["Si", 0.6667, 1.0, 0.1097], ["Si", 0.8333, 0.3333, 0.1097], ["Si", 0.0, 0.6667, 0.1097], ["Si", 0.0, 0.1667, 0.1097], ["C", 0.1667, 0.6667, 0.1235], ["C", 0.3333, 0.0, 0.1235], ["C", 0.1667, 0.1667, 0.1235], ["C", 0.3333, 0.5, 0.1235], ["C", 0.5, 0.8333, 0.1235], ["C", 0.5, 0.3333, 0.1235], ["C", 0.6667, 0.6667, 0.1235], ["C", 0.8333, 0.0, 0.1235], ["C", 0.6667, 0.1667, 0.1235], ["C", 0.8333, 0.5, 0.1235], ["C", 0.0, 0.8333, 0.1235], ["C", 0.0, 0.3333, 0.1235], ["Si", 0.1667, 0.6667, 0.1646], ["Si", 0.3333, 0.0, 0.1646], ["Si", 0.1667, 0.1667, 0.1646], ["Si", 0.3333, 0.5, 0.1646], ["Si", 0.5, 0.8333, 0.1646], ["Si", 0.5, 0.3333, 0.1646], ["Si", 0.6667, 0.6667, 0.1646], ["Si", 0.8333, 0.0, 0.1646], ["Si", 0.6667, 0.1667, 0.1646], ["Si", 0.8333, 0.5, 0.1646], ["Si", 0.0, 0.8333, 0.1646], ["Si", 0.0, 0.3333, 0.1646], ["C", 1.0, 0.5, 0.1782], ["C", 0.1667, 0.8333, 0.1782], ["C", 0.0, 0.0, 0.1782], ["C", 0.1667, 0.3333, 0.1782], ["C", 0.3333, 0.6667, 0.1782], ["C", 0.3333, 0.1667, 0.1782], ["C", 0.5, 0.5, 0.1782], ["C", 0.6667, 0.8333, 0.1782], ["C", 0.5, 1.0, 0.1782], ["C", 0.6667, 0.3333, 0.1782], ["C", 0.8333, 0.6667, 0.1782], ["C", 0.8333, 0.1667, 0.1782], ["Si", 1.0, 0.5, 0.2195], ["Si", 0.1667, 0.8333, 0.2195], ["Si", 0.0, 0.0, 0.2195], ["Si", 0.1667, 0.3333, 0.2195], ["Si", 0.3333, 0.6667, 0.2195], ["Si", 0.3333, 0.1667, 0.2195], ["Si", 0.5, 0.5, 0.2195], ["Si", 0.6667, 0.8333, 0.2195], ["Si", 0.5, 1.0, 0.2195], ["Si", 0.6667, 0.3333, 0.2195], ["Si", 0.8333, 0.6667, 0.2195], ["Si", 0.8333, 0.1667, 0.2195], ["C", 0.1667, 0.6667, 0.2332], ["C", 0.3333, 0.0, 0.2332], ["C", 0.1667, 0.1667, 0.2332], ["C", 0.3333, 0.5, 0.2332], ["C", 0.5, 0.8333, 0.2332], ["C", 0.5, 0.3333, 0.2332], ["C", 0.6667, 0.6667, 0.2332], ["C", 0.8333, 0.0, 0.2332], ["C", 0.6667, 0.1667, 0.2332], ["C", 0.8333, 0.5, 0.2332], ["C", 0.0, 0.8333, 0.2332], ["C", 0.0, 0.3333, 0.2332], ["H", 0.1667, 0.6667, 0.2565], ["H", 0.3333, 0.0, 0.2565], ["H", 0.1667, 0.1667, 0.2565], ["H", 0.3333, 0.5, 0.2565], ["H", 0.5, 0.8333, 0.2565], ["H", 0.5, 0.3333, 0.2565], ["H", 0.6667, 0.6667, 0.2565], ["H", 0.8333, 0.0, 0.2565], ["H", 0.6667, 0.1667, 0.2565], ["H", 0.8333, 0.5, 0.2565], ["H", 0.0, 0.8333, 0.2565], ["H", 0.0, 0.3333, 0.2565], ["O", 0.8008, 0.0001, 0.9081], ["O", 0.573, 0.4778, 0.7147], ["O", 0.6011, 0.7756, 0.8022], ["Si", 0.5227, 0.0425, 0.6706], ["Si", 0.9368, 0.7552, 0.8215], ["Si", 0.6537, 0.9793, 0.891], ["N", 0.3619, 0.7343, 0.8313], ["N", 0.2721, 0.2255, 0.7685], ["Si", 0.9437, 0.848, 0.7729], ["O", 0.6536, 0.7467, 0.6907], ["N", 0.3507, 0.4798, 0.7969], ["O", 0.6293, 0.9012, 0.8589], ["Si", 0.8147, 0.1249, 0.7604], ["Si", 0.3137, 0.3052, 0.8022], ["N", 0.1612, 0.1899, 0.8251], ["N", 0.3414, 0.7078, 0.9617], ["O", 0.1734, 0.194, 0.6603], ["Si", 0.2746, 0.5789, 0.8088], ["O", 0.851, 0.3952, 0.8263], ["N", 0.3491, 0.1749, 0.9659], ["O", 0.2949, 0.996, 0.9219], ["O", 0.0299, 0.9419, 0.9068], ["O", 0.4233, 0.4302, 0.6312], ["N", 0.6518, 0.8391, 0.9605], ["Si", 0.1244, 0.0155, 0.7175], ["O", 0.9832, 0.3115, 0.6826], ["O", 0.0401, 0.5264, 0.9662], ["Si", 0.7065, 0.8917, 0.6705], ["Si", 0.5449, 0.77, 0.8359], ["Si", 0.8028, 0.4921, 0.6484], ["O", 0.9514, 0.4708, 0.6345], ["O", 0.9975, 0.9651, 0.6309], ["O", 0.838, 0.1707, 0.7265], ["Zr", 0.6772, 0.4658, 0.9306], ["N", 0.1737, 0.3257, 0.9652], ["O", 0.8583, 0.1824, 0.9644], ["Si", 0.2839, 0.5552, 0.6595], ["Si", 0.2659, 0.7742, 0.6555], ["Si", 0.7757, 0.2235, 0.816], ["N", 0.4306, 0.0753, 0.7723], ["O", 0.6771, 0.3607, 0.966], ["O", 0.8442, 0.6452, 0.6321], ["Si", 0.2649, 0.1202, 0.8389], ["Zr", 0.8421, 0.8499, 0.9306], ["Si", 0.2036, 0.066, 0.9052], ["N", 0.095, 0.9352, 0.7518], ["N", 0.9818, 0.153, 0.7743], ["N", 0.5027, 0.6569, 0.7438], ["O", 0.7913, 0.8085, 0.7571], ["O", 0.1183, 0.4764, 0.8227], ["N", 0.8831, 0.0226, 0.6773], ["O", 0.5762, 0.1905, 0.6886], ["O", 0.4697, 0.4581, 0.9604], ["Si", 0.0348, 0.0279, 0.6632], ["Zr", 0.0105, 0.2041, 0.9348], ["O", 0.6196, 0.4373, 0.8764], ["O", 0.3839, 0.5432, 0.6854], ["Si", 0.1349, 0.238, 0.7516], ["N", 0.9554, 0.9203, 0.8091], ["N", 0.2174, 0.2207, 0.9196], ["O", 0.6833, 0.847, 0.6358], ["O", 0.6725, 0.3584, 0.6295], ["Zr", 0.5363, 0.2177, 0.8691], ["Si", 0.0025, 0.4987, 0.9053], ["N", 0.1612, 0.4079, 0.6357], ["Si", 0.5307, 0.6019, 0.7078], ["Si", 0.0068, 0.5201, 0.837], ["Si", 0.2965, 0.0822, 0.7567], ["Si", 0.6001, 0.3629, 0.6918], ["O", 0.5549, 0.6372, 0.8527], ["O", 0.1396, 0.6495, 0.9175], ["O", 0.87, 0.1416, 0.8259], ["O", 0.7769, 0.2259, 0.7805], ["O", 0.9758, 0.9949, 0.9628], ["Si", 0.988, 0.1013, 0.8103], ["Si", 0.3061, 0.3, 0.9506], ["O", 0.1551, 0.8097, 0.9654], ["O", 0.4421, 0.3119, 0.6776], ["O", 0.8188, 0.6788, 0.8477], ["O", 0.3002, 0.0948, 0.721], ["O", 0.3552, 0.9133, 0.6763], ["Si", 0.9408, 0.1633, 0.7015], ["N", 0.0729, 0.706, 0.8304], ["N", 0.0772, 0.1509, 0.719], ["O", 0.3468, 0.1545, 0.6299], ["O", 0.6435, 0.1233, 0.8869], ["O", 0.4928, 0.0094, 0.9614], ["O", 0.5304, 0.2435, 0.9201], ["O", 0.2773, 0.6444, 0.7763], ["O", 0.0098, 0.3563, 0.9123], ["Si", 0.341, 0.5466, 0.7611], ["O", 0.8115, 0.6691, 0.9601], ["O", 0.5284, 0.0403, 0.6341], ["N", 0.3034, 0.984, 0.8262], ["O", 0.6186, 0.9707, 0.6805], ["O", 0.8523, 0.4873, 0.9155], ["Si", 0.3437, 0.2756, 0.6505], ["O", 0.0135, 0.5167, 0.8712], ["Si", 0.6753, 0.6075, 0.8686], ["Si", 0.9878, 0.34, 0.6484], ["Si", 0.4256, 0.1088, 0.9423], ["O", 0.516, 0.8685, 0.9127], ["O", 0.8639, 0.1948, 0.6319], ["Si", 0.5055, 0.8407, 0.9474], ["O", 0.9059, 0.6913, 0.7883], ["O", 0.1857, 0.6217, 0.6747], ["O", 0.1722, 0.8147, 0.6331], ["O", 0.0747, 0.9358, 0.6861], ["O", 0.2094, 0.4129, 0.7439], ["O", 0.6736, 0.9621, 0.7614], ["N", 0.4239, 0.2555, 0.8214], ["Si", 0.4626, 0.1212, 0.8065], ["Si", 0.1707, 0.6762, 0.9516], ["N", 0.3593, 0.7017, 0.6357], ["Si", 0.2542, 0.8131, 0.8299], ["Si", 0.638, 0.7971, 0.7661], ["N", 0.6038, 0.1522, 0.8286], ["N", 0.3039, 0.12, 0.8738], ["O", 0.7148, 0.6703, 0.9028], ["N", 0.771, 0.4726, 0.6826]]}, "structure_after_r2scan": {"lattice_angstrom": [[9.228, 5.328, 0.0], [-9.228, 5.328, 0.0], [0.0, 0.0, 45.89]], "sites_fractional": [["Si", 0.9937, 0.4969, 0.5958], ["Si", 0.1661, 0.8285, 0.5975], ["Si", 0.0007, 0.9962, 0.5965], ["Si", 0.1688, 0.3495, 0.5991], ["Si", 0.3401, 0.6742, 0.5984], ["Si", 0.3331, 0.1607, 0.5949], ["Si", 0.4859, 0.4851, 0.5978], ["Si", 0.6679, 0.8335, 0.6002], ["Si", 0.5059, 0.0075, 0.599], ["Si", 0.665, 0.3345, 0.5946], ["Si", 0.8336, 0.6635, 0.5972], ["Si", 0.8362, 0.1682, 0.5963], ["C", 0.1656, 0.6627, 0.5843], ["C", 0.3332, 0.9945, 0.5834], ["C", 0.1665, 0.1718, 0.5854], ["C", 0.3344, 0.506, 0.5834], ["C", 0.5053, 0.8396, 0.5849], ["C", 0.497, 0.3295, 0.5818], ["C", 0.6616, 0.6613, 0.5867], ["C", 0.8334, 0.9984, 0.5844], ["C", 0.6693, 0.1686, 0.5834], ["C", 0.8329, 0.5004, 0.5817], ["C", 0.0006, 0.8302, 0.5832], ["C", 0.9998, 0.3348, 0.5828], ["Si", 0.1662, 0.6655, 0.5426], ["Si", 0.3335, 0.9983, 0.5424], ["Si", 0.1663, 0.1685, 0.543], ["Si", 0.3333, 0.5012, 0.5425], ["Si", 0.5014, 0.8349, 0.5432], ["Si", 0.4995, 0.3331, 0.5416], ["Si", 0.665, 0.6654, 0.5435], ["Si", 0.8326, 0.9992, 0.5428], ["Si", 0.6668, 0.1664, 0.5423], ["Si", 0.8338, 0.5003, 0.5415], ["Si", 0.0002, 0.8323, 0.5423], ["Si", 0.0004, 0.3339, 0.542], ["C", 0.1667, 0.5, 0.5287], ["C", 0.3333, 0.8333, 0.5287], ["C", 0.1667, 1.0, 0.5287], ["C", 0.3333, 0.3333, 0.5287], ["C", 0.5, 0.6667, 0.5287], ["C", 0.5, 0.1667, 0.5287], ["C", 0.6667, 0.5, 0.5287], ["C", 0.8333, 0.8333, 0.5287], ["C", 0.6667, 1.0, 0.5287], ["C", 0.8333, 0.3333, 0.5287], ["C", 0.0, 0.6667, 0.5287], ["C", 0.0, 0.1667, 0.5287], ["Si", 0.1667, 0.5, 0.4874], ["Si", 0.3333, 0.8333, 0.4874], ["Si", 0.1667, 1.0, 0.4874], ["Si", 0.3333, 0.3333, 0.4874], ["Si", 0.5, 0.6667, 0.4874], ["Si", 0.5, 0.1667, 0.4874], ["Si", 0.6667, 0.5, 0.4874], ["Si", 0.8333, 0.8333, 0.4874], ["Si", 0.6667, 1.0, 0.4874], ["Si", 0.8333, 0.3333, 0.4874], ["Si", 0.0, 0.6667, 0.4874], ["Si", 0.0, 0.1667, 0.4874], ["C", 0.1667, 0.6667, 0.4737], ["C", 0.3333, 0.0, 0.4737], ["C", 0.1667, 0.1667, 0.4737], ["C", 0.3333, 0.5, 0.4737], ["C", 0.5, 0.8333, 0.4737], ["C", 0.5, 0.3333, 0.4737], ["C", 0.6667, 0.6667, 0.4737], ["C", 0.8333, 0.0, 0.4737], ["C", 0.6667, 0.1667, 0.4737], ["C", 0.8333, 0.5, 0.4737], ["C", 0.0, 0.8333, 0.4737], ["C", 0.0, 0.3333, 0.4737], ["Si", 0.1667, 0.6667, 0.4326], ["Si", 0.3333, 0.0, 0.4326], ["Si", 0.1667, 0.1667, 0.4326], ["Si", 0.3333, 0.5, 0.4326], ["Si", 0.5, 0.8333, 0.4326], ["Si", 0.5, 0.3333, 0.4326], ["Si", 0.6667, 0.6667, 0.4326], ["Si", 0.8333, 0.0, 0.4326], ["Si", 0.6667, 0.1667, 0.4326], ["Si", 0.8333, 0.5, 0.4326], ["Si", 0.0, 0.8333, 0.4326], ["Si", 0.0, 0.3333, 0.4326], ["C", 1.0, 0.5, 0.419], ["C", 0.1667, 0.8333, 0.419], ["C", 0.0, 0.0, 0.419], ["C", 0.1667, 0.3333, 0.419], ["C", 0.3333, 0.6667, 0.419], ["C", 0.3333, 0.1667, 0.419], ["C", 0.5, 0.5, 0.419], ["C", 0.6667, 0.8333, 0.419], ["C", 0.5, 1.0, 0.419], ["C", 0.6667, 0.3333, 0.419], ["C", 0.8333, 0.6667, 0.419], ["C", 0.8333, 0.1667, 0.419], ["Si", 1.0, 0.5, 0.3777], ["Si", 0.1667, 0.8333, 0.3777], ["Si", 0.0, 0.0, 0.3777], ["Si", 0.1667, 0.3333, 0.3777], ["Si", 0.3333, 0.6667, 0.3777], ["Si", 0.3333, 0.1667, 0.3777], ["Si", 0.5, 0.5, 0.3777], ["Si", 0.6667, 0.8333, 0.3777], ["Si", 0.5, 1.0, 0.3777], ["Si", 0.6667, 0.3333, 0.3777], ["Si", 0.8333, 0.6667, 0.3777], ["Si", 0.8333, 0.1667, 0.3777], ["C", 0.1667, 0.6667, 0.364], ["C", 0.3333, 0.0, 0.364], ["C", 0.1667, 0.1667, 0.364], ["C", 0.3333, 0.5, 0.364], ["C", 0.5, 0.8333, 0.364], ["C", 0.5, 0.3333, 0.364], ["C", 0.6667, 0.6667, 0.364], ["C", 0.8333, 0.0, 0.364], ["C", 0.6667, 0.1667, 0.364], ["C", 0.8333, 0.5, 0.364], ["C", 0.0, 0.8333, 0.364], ["C", 0.0, 0.3333, 0.364], ["H", 0.1667, 0.6667, 0.3406], ["H", 0.3333, 0.0, 0.3406], ["H", 0.1667, 0.1667, 0.3406], ["H", 0.3333, 0.5, 0.3406], ["H", 0.5, 0.8333, 0.3406], ["H", 0.5, 0.3333, 0.3406], ["H", 0.6667, 0.6667, 0.3406], ["H", 0.8333, 0.0, 0.3406], ["H", 0.6667, 0.1667, 0.3406], ["H", 0.8333, 0.5, 0.3406], ["H", 0.0, 0.8333, 0.3406], ["H", 0.0, 0.3333, 0.3406], ["Si", 0.0049, 0.5016, 0.0015], ["Si", 0.1623, 0.8293, 0.001], ["Si", 0.9958, 0.9991, 0.999], ["Si", 0.1652, 0.3324, 0.0011], ["Si", 0.3357, 0.6716, 0.0001], ["Si", 0.3346, 0.1649, 0.0025], ["Si", 0.4944, 0.4926, 0.9978], ["Si", 0.6652, 0.834, 0.998], ["Si", 0.4999, 0.0036, 0.0006], ["Si", 0.6695, 0.338, 0.0006], ["Si", 0.8291, 0.6653, 0.997], ["Si", 0.8369, 0.1678, 0.9992], ["C", 0.1693, 0.668, 0.0153], ["C", 0.3316, 0.9964, 0.014], ["C", 0.1648, 0.1635, 0.0142], ["C", 0.3348, 0.5025, 0.0128], ["C", 0.502, 0.8374, 0.0133], ["C", 0.5013, 0.3347, 0.0147], ["C", 0.6627, 0.6635, 0.0112], ["C", 0.8312, 0.9987, 0.0134], ["C", 0.6678, 0.1684, 0.0126], ["C", 0.8369, 0.5043, 0.013], ["C", 0.9959, 0.8319, 0.0122], ["C", 0.9996, 0.3335, 0.0144], ["Si", 0.1674, 0.6668, 0.0555], ["Si", 0.333, 0.9989, 0.0552], ["Si", 0.1655, 0.1654, 0.055], ["Si", 0.3342, 0.5008, 0.0544], ["Si", 0.5006, 0.8343, 0.0547], ["Si", 0.5006, 0.3347, 0.0551], ["Si", 0.6657, 0.6655, 0.0537], ["Si", 0.8328, 0.9996, 0.0544], ["Si", 0.6669, 0.1667, 0.0545], ["Si", 0.8341, 0.5016, 0.0545], ["Si", 0.9984, 0.8327, 0.0542], ["Si", 0.9998, 0.3331, 0.0551], ["C", 0.1667, 0.5, 0.0685], ["C", 0.3333, 0.8333, 0.0685], ["C", 0.1667, 1.0, 0.0685], ["C", 0.3333, 0.3333, 0.0685], ["C", 0.5, 0.6667, 0.0685], ["C", 0.5, 0.1667, 0.0685], ["C", 0.6667, 0.5, 0.0685], ["C", 0.8333, 0.8333, 0.0685], ["C", 0.6667, 1.0, 0.0685], ["C", 0.8333, 0.3333, 0.0685], ["C", 0.0, 0.6667, 0.0685], ["C", 0.0, 0.1667, 0.0685], ["Si", 0.1667, 0.5, 0.1097], ["Si", 0.3333, 0.8333, 0.1097], ["Si", 0.1667, 1.0, 0.1097], ["Si", 0.3333, 0.3333, 0.1097], ["Si", 0.5, 0.6667, 0.1097], ["Si", 0.5, 0.1667, 0.1097], ["Si", 0.6667, 0.5, 0.1097], ["Si", 0.8333, 0.8333, 0.1097], ["Si", 0.6667, 1.0, 0.1097], ["Si", 0.8333, 0.3333, 0.1097], ["Si", 0.0, 0.6667, 0.1097], ["Si", 0.0, 0.1667, 0.1097], ["C", 0.1667, 0.6667, 0.1235], ["C", 0.3333, 0.0, 0.1235], ["C", 0.1667, 0.1667, 0.1235], ["C", 0.3333, 0.5, 0.1235], ["C", 0.5, 0.8333, 0.1235], ["C", 0.5, 0.3333, 0.1235], ["C", 0.6667, 0.6667, 0.1235], ["C", 0.8333, 0.0, 0.1235], ["C", 0.6667, 0.1667, 0.1235], ["C", 0.8333, 0.5, 0.1235], ["C", 0.0, 0.8333, 0.1235], ["C", 0.0, 0.3333, 0.1235], ["Si", 0.1667, 0.6667, 0.1646], ["Si", 0.3333, 0.0, 0.1646], ["Si", 0.1667, 0.1667, 0.1646], ["Si", 0.3333, 0.5, 0.1646], ["Si", 0.5, 0.8333, 0.1646], ["Si", 0.5, 0.3333, 0.1646], ["Si", 0.6667, 0.6667, 0.1646], ["Si", 0.8333, 0.0, 0.1646], ["Si", 0.6667, 0.1667, 0.1646], ["Si", 0.8333, 0.5, 0.1646], ["Si", 0.0, 0.8333, 0.1646], ["Si", 0.0, 0.3333, 0.1646], ["C", 1.0, 0.5, 0.1782], ["C", 0.1667, 0.8333, 0.1782], ["C", 0.0, 0.0, 0.1782], ["C", 0.1667, 0.3333, 0.1782], ["C", 0.3333, 0.6667, 0.1782], ["C", 0.3333, 0.1667, 0.1782], ["C", 0.5, 0.5, 0.1782], ["C", 0.6667, 0.8333, 0.1782], ["C", 0.5, 1.0, 0.1782], ["C", 0.6667, 0.3333, 0.1782], ["C", 0.8333, 0.6667, 0.1782], ["C", 0.8333, 0.1667, 0.1782], ["Si", 1.0, 0.5, 0.2195], ["Si", 0.1667, 0.8333, 0.2195], ["Si", 0.0, 0.0, 0.2195], ["Si", 0.1667, 0.3333, 0.2195], ["Si", 0.3333, 0.6667, 0.2195], ["Si", 0.3333, 0.1667, 0.2195], ["Si", 0.5, 0.5, 0.2195], ["Si", 0.6667, 0.8333, 0.2195], ["Si", 0.5, 1.0, 0.2195], ["Si", 0.6667, 0.3333, 0.2195], ["Si", 0.8333, 0.6667, 0.2195], ["Si", 0.8333, 0.1667, 0.2195], ["C", 0.1667, 0.6667, 0.2332], ["C", 0.3333, 0.0, 0.2332], ["C", 0.1667, 0.1667, 0.2332], ["C", 0.3333, 0.5, 0.2332], ["C", 0.5, 0.8333, 0.2332], ["C", 0.5, 0.3333, 0.2332], ["C", 0.6667, 0.6667, 0.2332], ["C", 0.8333, 0.0, 0.2332], ["C", 0.6667, 0.1667, 0.2332], ["C", 0.8333, 0.5, 0.2332], ["C", 0.0, 0.8333, 0.2332], ["C", 0.0, 0.3333, 0.2332], ["H", 0.1667, 0.6667, 0.2565], ["H", 0.3333, 0.0, 0.2565], ["H", 0.1667, 0.1667, 0.2565], ["H", 0.3333, 0.5, 0.2565], ["H", 0.5, 0.8333, 0.2565], ["H", 0.5, 0.3333, 0.2565], ["H", 0.6667, 0.6667, 0.2565], ["H", 0.8333, 0.0, 0.2565], ["H", 0.6667, 0.1667, 0.2565], ["H", 0.8333, 0.5, 0.2565], ["H", 0.0, 0.8333, 0.2565], ["H", 0.0, 0.3333, 0.2565], ["O", 0.7929, 0.9847, 0.9074], ["O", 0.5695, 0.4694, 0.7146], ["O", 0.5918, 0.7582, 0.8026], ["Si", 0.5185, 0.0351, 0.6706], ["Si", 0.928, 0.7326, 0.8213], ["Si", 0.6464, 0.9653, 0.8908], ["N", 0.3493, 0.7086, 0.8318], ["N", 0.2661, 0.2034, 0.7686], ["Si", 0.9345, 0.8249, 0.7727], ["O", 0.6477, 0.7379, 0.6908], ["N", 0.3429, 0.4573, 0.797], ["O", 0.617, 0.883, 0.8592], ["Si", 0.8122, 0.1104, 0.7612], ["Si", 0.3068, 0.2822, 0.8023], ["N", 0.1542, 0.1679, 0.8251], ["N", 0.339, 0.7041, 0.9619], ["O", 0.1704, 0.1859, 0.6611], ["Si", 0.2646, 0.5546, 0.8089], ["O", 0.8383, 0.3666, 0.8303], ["N", 0.3499, 0.1712, 0.9658], ["O", 0.2918, 0.9879, 0.9226], ["O", 0.0269, 0.9391, 0.9073], ["O", 0.4194, 0.4253, 0.6313], ["N", 0.65, 0.8343, 0.9605], ["Si", 0.1158, 0.9962, 0.7174], ["O", 0.9788, 0.301, 0.683], ["O", 0.0387, 0.5228, 0.9664], ["Si", 0.7016, 0.8831, 0.6706], ["Si", 0.534, 0.7508, 0.8362], ["Si", 0.801, 0.4874, 0.6485], ["O", 0.9488, 0.4651, 0.6346], ["O", 0.9952, 0.9613, 0.6309], ["O", 0.8365, 0.1597, 0.7275], ["Zr", 0.6763, 0.4564, 0.9299], ["N", 0.1738, 0.3197, 0.9648], ["O", 0.8577, 0.1754, 0.9643], ["Si", 0.2797, 0.5485, 0.6596], ["Si", 0.2617, 0.7674, 0.6556], ["Si", 0.7662, 0.1983, 0.8172], ["N", 0.417, 0.0457, 0.7725], ["O", 0.6771, 0.355, 0.9656], ["O", 0.8422, 0.6408, 0.6324], ["Si", 0.2573, 0.098, 0.8392], ["Zr", 0.8367, 0.8404, 0.931], ["Si", 0.2024, 0.0587, 0.9054], ["N", 0.0845, 0.9137, 0.7513], ["N", 0.9777, 0.135, 0.7747], ["N", 0.4956, 0.6427, 0.7441], ["O", 0.7819, 0.7883, 0.7576], ["O", 0.1039, 0.4511, 0.8207], ["N", 0.8782, 0.0133, 0.6773], ["O", 0.5734, 0.1835, 0.6887], ["O", 0.4694, 0.454, 0.9603], ["Si", 0.0312, 0.0202, 0.6634], ["Zr", 0.0092, 0.1927, 0.9351], ["O", 0.612, 0.4241, 0.877], ["O", 0.3788, 0.5354, 0.6856], ["Si", 0.1303, 0.2191, 0.752], ["N", 0.9483, 0.898, 0.8088], ["N", 0.2191, 0.215, 0.9194], ["O", 0.6791, 0.8395, 0.6358], ["O", 0.6699, 0.3559, 0.6295], ["Zr", 0.5336, 0.2054, 0.8684], ["Si", 0.004, 0.4907, 0.9053], ["N", 0.1574, 0.4014, 0.636], ["Si", 0.5254, 0.5927, 0.708], ["Si", 0.9988, 0.4956, 0.8375], ["Si", 0.2851, 0.0561, 0.7568], ["Si", 0.5979, 0.3565, 0.6917], ["O", 0.5472, 0.6203, 0.8531], ["O", 0.1376, 0.6441, 0.9175], ["O", 0.8608, 0.1158, 0.8262], ["O", 0.775, 0.211, 0.7818], ["O", 0.9739, 0.9888, 0.9629], ["Si", 0.9812, 0.0789, 0.8105], ["Si", 0.3068, 0.296, 0.9503], ["O", 0.1517, 0.8046, 0.9654], ["O", 0.4399, 0.3048, 0.6774], ["O", 0.8107, 0.6597, 0.8477], ["O", 0.2911, 0.0724, 0.7211], ["O", 0.3508, 0.9069, 0.6762], ["Si", 0.9374, 0.1526, 0.702], ["N", 0.0602, 0.6803, 0.8305], ["N", 0.0713, 0.1339, 0.7191], ["O", 0.3443, 0.151, 0.6298], ["O", 0.64, 0.1114, 0.8867], ["O", 0.4916, 0.0046, 0.9615], ["O", 0.5293, 0.2344, 0.9198], ["O", 0.2705, 0.6239, 0.7767], ["O", 0.0067, 0.3481, 0.9145], ["Si", 0.3352, 0.5279, 0.7614], ["O", 0.8101, 0.6637, 0.9602], ["O", 0.5257, 0.0351, 0.6342], ["N", 0.29, 0.9585, 0.8266], ["O", 0.6133, 0.9619, 0.6805], ["O", 0.8523, 0.482, 0.9136], ["Si", 0.3401, 0.2703, 0.6507], ["O", 0.0294, 0.5007, 0.8712], ["Si", 0.6693, 0.5939, 0.8689], ["Si", 0.9844, 0.3331, 0.6489], ["Si", 0.4239, 0.1027, 0.9424], ["O", 0.509, 0.8587, 0.9129], ["O", 0.8617, 0.1899, 0.6319], ["Si", 0.5026, 0.8342, 0.9475], ["O", 0.8963, 0.6679, 0.788], ["O", 0.1817, 0.6155, 0.6749], ["O", 0.1691, 0.809, 0.6331], ["O", 0.0671, 0.9219, 0.6854], ["O", 0.2053, 0.3938, 0.744], ["O", 0.6712, 0.9477, 0.762], ["N", 0.4164, 0.2309, 0.8214], ["Si", 0.4515, 0.094, 0.8065], ["Si", 0.1687, 0.6721, 0.9517], ["N", 0.3543, 0.6948, 0.6358], ["Si", 0.242, 0.7883, 0.8306], ["Si", 0.6307, 0.7811, 0.7667], ["N", 0.5929, 0.1256, 0.8285], ["N", 0.3017, 0.1062, 0.8741], ["O", 0.7116, 0.6596, 0.9029], ["N", 0.7692, 0.4645, 0.6826]]}, "definitions": "The barrier for holes is the channel's valence edge less the insulator's, and that for electrons is the insulator's conduction edge less the channel's. By our own rule, the glass's valence edge passes over one filled level for every 20 anions, which in oxides usually puts it 0.2 to 0.7 eV under the highest, and with nitrogen can put it further. Its conduction edge passes over up to as many empty levels that are spread over fewer than ten atoms.", "run_times": ["r²SCAN and HSE06 on the channel's crystal (8 atoms): 8 s on 16 vCPUs (Intel Xeon).", "melt, quench and vibrations of the glass with PET-MAD, 6 runs (115 atoms): 2,120 to 2,953 s each on 4 vCPUs (AMD EPYC).", "r²SCAN relaxation of the glass in the DFT code, 5 runs (115 atoms): 186 to 619 s each on 16 vCPUs (Intel Xeon).", "levels of the glass in the DFT code, once with HSE06 and twice with dielectric-dependent PBE0, 5 runs (115 atoms): 243 to 343 s each on 16 vCPUs (Intel Xeon).", "r²SCAN relaxation of the glass in the DFT code, with no result: 742 s on 16 vCPUs (Intel Xeon).", "melt and quench of the insulator on the channel with PET-MAD, 10 runs (288 atoms): 856 to 1,780 s each on 16 vCPUs (AMD EPYC, Intel Xeon).", "r²SCAN relaxation of the stack in the DFT code, 10 runs (384 atoms): 138 to 563 s each on 16 vCPUs (AMD EPYC, Intel Xeon)."]}